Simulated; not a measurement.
{"formula": "Cr2C", "space_group": "P-3m1", "property": "magnetic moments under pressure", "method": {"name": "r²SCAN, from cells of slightly less and more volume with the shape and atoms relaxed, at 0 K", "program": "dft", "known_error": "In our tests of r²SCAN on three strongly magnetic metals, the net moment's fall with pressure was within 12% of the measured one in two of them, but three times too small in YFe₂, and in 29 crystals whose d ln m/d ln V was 1 or more, another meta-GGA found no magnetic order in half, and typically differed by a factor of two in the rest."}, "notes": ["r²SCAN can give V, Cr or Mn moments that are too large, or that the real metal lacks, and may then make it far too soft. In one test, on ten metals in which a third or more of the atoms were of those elements and had at least 1 μB, three bulk moduli were 24 to 43% below the measured ones, and the rest within 18%.", "The remaining notes are on the crystal's structure and ground state.", "r²SCAN puts the magnetic metals Cr, Fe and Co too low in energy beside many of their compounds, so one that has been made can seem unstable, most of all where that element is among its competing phases.", "r²SCAN can give a metal moments that are too large, or that the real one lacks, and can choose the wrong order."], "caution": "The crystal's structure or ground state is in some doubt; see the notes after the results.", "structure": {"cell": {"a": 2.838, "c": 4.346}, "sites": [["Cr", "2d", "1/3", "2/3", 0.2531], ["C", "1a", 0, 0, 0]], "relaxed_in": "r²SCAN", "starting_structure": "a calculated one from the Materials Project"}, "values": {"log_moment_slope_with_log_volume": 4.66, "hydrostatic_bulk_modulus_GPa": 143}, "ground_state": {"method": "r²SCAN", "program": "dft", "energy_above_hull_meV_per_atom": 82, "magnetic_order": "antiferromagnetic"}, "notes_on_the_results": {"notes": ["With 2% less and more volume (steps of 0.02 in ln V), and the shape and atoms relaxed, in the same magnetic order, the pressure changes by +3.07 and −2.64 GPa, which is a bulk modulus of 143 GPa. Each 1% of volume changes a by 0.31% and c by 0.38%.", "The integral of the spin density's size, which is 1.11 μB per atom, changes by −9.34% when squeezed and by +9.32% when stretched, so d ln m/d ln V is 4.66.", "The remaining notes are on the crystal's structure and ground state.", "Another structure of this formula, one built by analogy with a form of V₂C, in space group Pbcn, lies 76 meV per atom below the crystal.", "In its magnetic order, a distortion strains the crystal by up to 2.1% and shifts atoms by up to 0.02 Å, which is averaged out in the structure that is given."]}, "run_times": {"this_property": ["r²SCAN relaxation in a fixed cell, 7 runs (6 atoms, 1,344 k-points, spin-polarised): from 16 s (3 steps) to 39 s (4 steps) on 16 vCPUs (Intel Xeon), summing to 2.6 min."]}}